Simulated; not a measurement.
{"material": "amorphous SiO₂/largely crystalline HfO₂ with an oxide layer of 75% Li and 25% Na", "family": "dipole layers between amorphous silica and largely crystalline hafnia", "design": {"dopant": "Li", "codopant": "Na", "share": 25}, "added_cations_1e14_per_cm2": {"Li": 5.44, "Na": 1.81}, "method": "Learned potentials made this structure. NEP89 quenched the two films, and PET-MAD relaxed them, and then, with every mass set to 25 u, melted the middle of the stack at 5000 K, held it at 3200 K for 4.5 ps, cooled it to 1400 K in 9 ps and then to 100 K, and relaxed it. r²SCAN at 500 eV (PAW, Γ point, dipole correction) then relaxed it for up to 12 steps, towards 0.12 eV/Å. Atoms tagged 0 stayed where the potentials put them, and those tagged 2 moved as one body. The undoped stacks' and crystalline oxides' values were calculated beforehand in the DFT code, with the same PAW files. A threshold shift is the vacuum step of a blank, which is the same stack with a layer of HfO₂, less this stack's.", "check_against_measurements": "This method missed its check: for six elements, differences between mean shifts were 0.32 V off, where 0.25 was allowed and predicting no change gives 0.44. That supports a large change's direction, and not its size. The other quantities are unchecked. No measured shift was compared for Li. No measured shift was compared for Na.", "limits": "There is no silicon channel, gate metal or fixed charge, and the layer was put at the interface by hand. The potentials have no explicit long-range electrostatics. PET-MAD's energies favour large dipoles more than r²SCAN's do, so it probably exaggerates differences between layers. The slab's free faces can set its gap. The melt's height is fixed by an assumed volume for each oxide, which the added thickness mostly repeats.", "note": "This is one small glass. Its step scatters from glass to glass by 0.6 to 1.2 V, depending on the layer, so only the mean of many is a prediction. A state's shares are as the DFT code divides it among the atoms, and another division would give other shares.", "zero_of_the_shifts": "The blank only adds HfO₂ to HfO₂, which should shift nothing, yet its vacuum step lies 0.26 ± 0.05 V from that of the stack with no layer, for an unknown cause. So the zero of these shifts is unsure by about that much, and those from the blank were mostly more negative than the measured ones.", "threshold_shift_of_all_cells_V": {"mean": -1.028, "standard_error": 0.078, "cells": 127, "mean_from_the_stack_with_no_layer": -0.762}, "r2SCAN": {"vacuum_step_hafnia_less_silica_eV": -1.627, "slab_gap_eV": 3.472, "highest_filled_state_shares": {"O": 0.93, "Si": 0.05, "Hf": 0.0, "Li": 0.02, "Na": 0.0}, "lowest_empty_state_shares": {"O": 0.39, "Si": 0.0, "Hf": 0.6, "Li": 0.0, "Na": 0.0}, "threshold_shift_V": 0.005, "largest_force_left_eV_per_angstrom": 0.101, "dopants": {"Li": {"effective_coordination_number": 3.32, "oxygen_bond_angstrom": 1.943, "share_of_its_oxygens_on_Si": 0.59, "share_of_its_oxygens_on_Hf": 0.53}, "Na": {"effective_coordination_number": 3.83, "oxygen_bond_angstrom": 2.382, "share_of_its_oxygens_on_Si": 0.89, "share_of_its_oxygens_on_Hf": 0.22}}, "Si_O_Si_bridges": 42, "oxygens_on_one_Si": 12, "O_O_bonds": 0}, "structure_from_the_learned_potentials": {"cell_angstrom": [10.5, 10.5, 27.0], "elements": "O Si O Si O O O Si Si Si Si O O O O O O O Si O O O O O O O O Si Si O O O Si Si Si Si O O O O O Si O Si Si O O Si O O O Si Si Si O O Si O O O O O O O O O O Si Si O O Si O O O O Hf O Hf O Hf O O O O O O O Hf O O O O Hf O Hf Hf Hf Hf Hf O O O O O O O O Hf Hf O O O O O O O O Hf Hf O O Hf O Hf O O Hf O Hf O Hf O O Hf O Hf O Hf Hf O Hf O O Li Li Na Li O Li Na Li O O Li O", "tags": "111000110111011110001100110111010010110011110001111000000001000001000001122112111111121221121221221122221211112111222112122222222112112122121122111111111111", "positions_angstrom": [[8.343, 4.512, 12.302], [4.817, 10.478, 12.831], [6.588, 2.379, 9.711], [8.991, 2.382, 6.194], [5.299, 9.043, 7.093], [9.316, 6.219, 5.108], [3.627, 9.489, 12.192], [0.02, 9.81, 13.312], [4.609, 7.704, 7.676], [1.688, 3.266, 10.871], [5.994, 1.986, 11.156], [2.121, 9.816, 9.909], [9.418, 9.768, 7.455], [9.18, 0.155, 13.375], [6.866, 5.693, 9.476], [1.496, 6.666, 14.239], [4.23, 5.26, 9.411], [3.86, 3.095, 7.981], [1.38, 1.75, 6.553], [6.755, 5.609, 5.1], [2.396, 3.817, 12.193], [4.967, 7.688, 9.261], [10.026, 8.776, 5.107], [5.055, 3.831, 5.841], [0.891, 10.253, 11.991], [8.702, 0.863, 9.882], [8.08, 2.36, 7.548], [5.413, 6.219, 9.975], [9.668, 4.744, 11.34], [0.094, 5.82, 12.103], [10.437, 7.407, 7.305], [7.214, 2.227, 12.256], [5.292, 5.45, 5.774], [2.692, 6.386, 6.125], [2.56, 0.757, 9.254], [8.342, 5.941, 8.733], [5.341, 6.545, 11.531], [9.356, 5.314, 9.832], [0.071, 2.704, 6.466], [8.96, 0.892, 5.489], [1.923, 4.145, 9.529], [2.139, 9.359, 11.461], [0.044, 3.357, 11.157], [0.771, 7.064, 12.845], [9.948, 10.167, 5.957], [8.339, 5.241, 7.293], [8.464, 3.611, 5.275], [7.65, 1.481, 8.862], [0.059, 1.379, 16.057], [1.903, 7.767, 11.827], [4.111, 1.258, 13.471], [4.161, 2.634, 6.459], [5.199, 0.071, 7.608], [8.218, 5.172, 5.674], [0.951, 0.298, 5.954], [2.693, 2.35, 5.787], [10.4, 7.28, 5.675], [2.547, 5.174, 7.218], [3.906, 0.121, 8.586], [10.161, 8.673, 9.733], [8.208, 7.57, 8.574], [5.4, 6.366, 7.141], [3.919, 6.022, 5.09], [6.625, 0.3, 8.315], [1.715, 1.569, 8.116], [2.283, 1.762, 10.516], [4.995, 1.237, 6.482], [9.597, 8.398, 8.305], [3.162, 4.442, 8.546], [3.12, 7.67, 7.019], [1.366, 6.71, 5.273], [7.335, 3.553, 13.213], [5.704, 0.36, 11.464], [1.835, 9.87, 21.905], [1.836, 6.372, 21.91], [0.216, 6.45, 18.223], [3.916, 3.206, 13.305], [1.833, 2.869, 21.906], [9.227, 8.014, 17.773], [5.016, 9.874, 17.991], [4.389, 4.622, 17.765], [2.276, 8.461, 16.935], [3.026, 3.13, 17.75], [7.512, 8.566, 16.822], [0.34, 2.981, 18.274], [4.24, 4.622, 19.896], [10.128, 8.212, 13.076], [9.489, 4.627, 19.895], [2.986, 8.12, 21.481], [5.393, 6.422, 18.275], [5.102, 8.008, 16.096], [9.493, 8.12, 19.896], [5.53, 2.833, 18.247], [2.982, 1.12, 21.478], [6.76, 1.122, 20.092], [1.294, 6.615, 16.235], [0.4, 9.87, 20.376], [5.65, 6.371, 20.38], [4.014, 7.948, 17.736], [0.925, 10.023, 16.442], [9.486, 1.126, 19.893], [1.515, 4.622, 20.091], [9.526, 9.874, 21.844], [9.524, 2.874, 21.846], [7.912, 3.082, 14.65], [9.528, 6.372, 21.852], [10.338, 8.07, 16.141], [2.397, 0.792, 16.951], [4.079, 1.329, 17.813], [9.621, 4.574, 17.804], [6.764, 4.623, 20.09], [3.065, 6.052, 17.162], [7.623, 0.764, 16.189], [8.26, 3.163, 17.557], [4.236, 1.121, 19.896], [7.087, 6.371, 21.909], [4.277, 9.872, 21.854], [2.766, 3.272, 14.985], [6.834, 2.668, 16.36], [8.231, 1.122, 21.478], [1.096, 9.853, 14.488], [4.277, 6.369, 21.849], [8.236, 8.121, 21.48], [1.52, 8.121, 20.09], [2.982, 4.619, 21.48], [7.084, 2.874, 21.907], [6.767, 8.12, 20.092], [5.646, 2.873, 20.38], [7.086, 9.87, 21.906], [6.128, 9.95, 16.033], [5.808, 4.616, 16.321], [5.648, 9.87, 20.381], [10.357, 9.76, 18.179], [7.12, 6.675, 14.432], [0.397, 2.872, 20.377], [8.299, 6.129, 17.363], [8.234, 4.622, 21.479], [1.511, 1.121, 20.089], [1.472, 2.782, 16.413], [0.399, 6.372, 20.38], [5.83, 4.124, 13.474], [6.652, 6.584, 16.231], [4.242, 8.127, 19.899], [4.274, 2.871, 21.848], [6.254, 5.954, 12.99], [10.293, 10.394, 10.091], [6.974, 9.143, 9.91], [8.783, 1.217, 11.793], [5.76, 9.784, 13.978], [3.879, 7.454, 12.159], [7.906, 8.558, 13.598], [9.443, 1.475, 17.909], [0.483, 4.676, 16.254], [4.72, 2.857, 11.422], [9.001, 1.289, 14.902], [5.174, 1.313, 16.15]]}, "structure_after_r2SCAN": {"cell_angstrom": [10.5, 10.5, 27.0], "elements": "O Si O Si O O O Si Si Si Si O O O O O O O Si O O O O O O O O Si Si O O O Si Si Si Si O O O O O Si O Si Si O O Si O O O Si Si Si O O Si O O O O O O O O O O Si Si O O Si O O O O Hf O Hf O Hf O O O O O O O Hf O O O O Hf O Hf Hf Hf Hf Hf O O O O O O O O Hf Hf O O O O O O O O Hf Hf O O Hf O Hf O O Hf O Hf O Hf O O Hf O Hf O Hf Hf O Hf O O Li Li Na Li O Li Na Li O O Li O", "tags": "111000110111011110001100110111010010110011110001111000000001000001000001122112111111121221121221221122221211112111222112122222222112112122121122111111111111", "positions_angstrom": [[8.331, 4.613, 12.177], [4.729, 10.642, 12.735], [6.578, 2.445, 9.639], [8.991, 2.382, 6.194], [5.299, 9.043, 7.093], [9.316, 6.219, 5.108], [3.575, 9.591, 12.136], [0.004, 9.94, 13.23], [4.609, 7.704, 7.676], [1.684, 3.291, 10.848], [5.964, 2.121, 11.085], [2.074, 9.85, 9.831], [9.418, 9.768, 7.455], [9.162, 0.285, 13.312], [6.875, 5.7, 9.505], [1.528, 6.872, 14.141], [4.227, 5.27, 9.397], [3.86, 3.095, 7.981], [1.38, 1.75, 6.553], [6.755, 5.609, 5.1], [2.37, 3.903, 12.148], [4.975, 7.691, 9.257], [10.026, 8.776, 5.107], [5.055, 3.831, 5.841], [0.838, 10.344, 11.876], [8.68, 0.894, 9.88], [8.08, 2.36, 7.548], [5.405, 6.22, 9.976], [9.7, 4.806, 11.292], [0.092, 5.895, 12.076], [10.437, 7.407, 7.305], [7.191, 2.318, 12.193], [5.292, 5.45, 5.774], [2.692, 6.386, 6.125], [2.574, 0.788, 9.241], [8.342, 5.941, 8.733], [5.286, 6.565, 11.525], [9.412, 5.346, 9.78], [0.071, 2.704, 6.466], [8.96, 0.892, 5.489], [1.902, 4.153, 9.499], [2.096, 9.442, 11.388], [0.041, 3.392, 11.147], [0.746, 7.185, 12.763], [9.948, 10.167, 5.957], [8.339, 5.241, 7.293], [8.464, 3.611, 5.275], [7.632, 1.495, 8.848], [0.096, 1.699, 15.884], [1.87, 7.852, 11.729], [3.977, 1.406, 13.359], [4.161, 2.634, 6.459], [5.199, 0.071, 7.608], [8.218, 5.172, 5.674], [0.951, 0.298, 5.954], [2.693, 2.35, 5.787], [10.4, 7.28, 5.675], [2.547, 5.174, 7.218], [3.906, 0.121, 8.586], [10.142, 8.679, 9.738], [8.208, 7.57, 8.574], [5.4, 6.366, 7.141], [3.919, 6.022, 5.09], [6.625, 0.3, 8.315], [1.715, 1.569, 8.116], [2.321, 1.797, 10.509], [4.995, 1.237, 6.482], [9.597, 8.398, 8.305], [3.162, 4.442, 8.546], [3.12, 7.67, 7.019], [1.366, 6.71, 5.273], [7.347, 3.67, 13.103], [5.592, 0.52, 11.363], [1.849, 10.24, 21.741], [1.85, 6.742, 21.745], [0.246, 6.808, 18.07], [3.919, 3.362, 13.239], [1.847, 3.24, 21.742], [9.249, 8.374, 17.612], [5.053, 10.23, 17.83], [4.413, 4.969, 17.598], [2.307, 8.805, 16.796], [3.053, 3.479, 17.626], [7.542, 8.906, 16.652], [0.351, 3.327, 18.122], [4.254, 4.992, 19.732], [10.11, 8.338, 13.006], [9.503, 4.998, 19.73], [3.0, 8.491, 21.317], [5.422, 6.772, 18.119], [5.132, 8.344, 15.948], [9.507, 8.49, 19.732], [5.564, 3.188, 18.082], [2.996, 1.49, 21.314], [6.775, 1.493, 19.928], [1.321, 6.951, 16.128], [0.414, 10.24, 20.212], [5.664, 6.742, 20.216], [4.046, 8.298, 17.577], [0.963, 10.362, 16.294], [9.5, 1.497, 19.729], [1.529, 4.992, 19.927], [9.54, 10.244, 21.68], [9.538, 3.245, 21.681], [7.999, 3.278, 14.52], [9.542, 6.742, 21.687], [10.362, 8.402, 15.997], [2.418, 1.136, 16.831], [4.108, 1.692, 17.645], [9.638, 4.931, 17.646], [6.779, 4.993, 19.926], [3.105, 6.408, 17.005], [7.643, 1.094, 16.121], [8.276, 3.535, 17.392], [4.25, 1.492, 19.731], [7.101, 6.742, 21.744], [4.291, 10.243, 21.689], [2.835, 3.588, 14.918], [6.856, 3.006, 16.206], [8.246, 1.492, 21.313], [1.125, 10.07, 14.353], [4.291, 6.74, 21.685], [8.25, 8.491, 21.316], [1.534, 8.491, 19.926], [2.996, 4.99, 21.316], [7.098, 3.244, 21.743], [6.781, 8.49, 19.927], [5.66, 3.243, 20.215], [7.1, 10.241, 21.742], [6.15, 10.289, 15.904], [5.838, 4.968, 16.17], [5.662, 10.241, 20.216], [10.374, 10.12, 18.014], [7.159, 6.935, 14.293], [0.411, 3.242, 20.212], [8.331, 6.486, 17.214], [8.248, 4.992, 21.315], [1.525, 1.491, 19.925], [1.482, 3.117, 16.297], [0.413, 6.743, 20.216], [5.859, 4.24, 13.436], [6.682, 6.924, 16.088], [4.256, 8.498, 19.734], [4.288, 3.242, 21.684], [6.268, 6.076, 12.962], [10.268, 10.417, 10.034], [6.976, 9.132, 9.856], [8.794, 1.347, 11.729], [5.746, 10.044, 13.864], [3.832, 7.528, 12.101], [7.849, 8.813, 13.395], [9.443, 1.817, 17.735], [0.51, 5.013, 16.124], [4.743, 3.065, 11.352], [9.02, 1.54, 14.785], [5.192, 1.666, 15.969]]}, "run_times": ["melt and quench of 2 cells with the learned potential PET-MAD, 64 runs (156 atoms): 2,222 to 4,991 s each on 4 vCPUs (AMD EPYC, Intel Xeon).", "r²SCAN relaxation, 127 runs (156 atoms): 95 to 758 s each on 16 vCPUs (AMD EPYC, Intel Xeon).", "HSE06 single point, 4 runs (156 atoms): 324 to 595 s each on 16 vCPUs (AMD EPYC, Intel Xeon)."]}